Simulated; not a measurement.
{"formula": "Sr3Al2As4", "space_group": "C2/c", "property": "point defect", "of": {"defect": "Mg on Al's site"}, "method": {"name": "r²SCAN+rVV10 supercell at one k-point, searched from several starting structures in PBEsol, corrected for its size, and set against HSE06's band edges", "program": "VASP 6.6.1, with our DFT code for the band edges and the permittivity, and pydefect 0.10.1 for the correction", "known_error": "Twenty-four acceptors' levels were 0.26 eV from measured ones on average, and mostly too deep, and localised holes were up to 0.8 eV too deep; formation energies were 0.5 eV off for Schottky and Frenkel pairs, nearly all in halides, and a like calculation of neutral oxygen vacancies was 0.8 eV off."}, "notes": ["Charges from +1 to −1 were calculated, in a supercell of 54 atoms whose images lie 10.4 Å apart. There, at one mean-value k-point, away from Γ, VASP relaxed nine defect structures with PBEsol, and then, with r²SCAN+rVV10, the best at each charge that the defect held. A relaxation stops, often at its first step in the second functional, once it is predicted to gain under 4 meV more in the first or 8 meV in the second, and that gain is counted. One that runs out of steps may have up to 50 meV left. The size correction (after Kumagai and Oba) uses a static permittivity of 13.6 to 17.4 by axis.", "Only the nearest neighbours are listed, so longer bonds may be left out.", "The remaining notes are on the crystal's structure and ground state.", "The gap in r²SCAN+rVV10 is typically 20 to 30% too narrow, by our tests."], "caution": "Some of these results are doubtful; see the notes after them.", "structure": {"cell": {"a": 13.5, "b": 10.442, "c": 6.806, "beta": 90.48}, "sites": [["Sr", "4e", 0, 0.0982, 0.25], ["Sr", "8f", 0.1221, 0.3704, 0.5381], ["Al", "8f", 0.205, 0.1234, 0.9189], ["As", "8f", 0.116, 0.3245, 0.0245], ["As", "8f", 0.159, 0.0822, 0.5741]], "relaxed_in": "r²SCAN+rVV10", "starting_structure": "a calculated one from the Materials Project"}, "values": {"host_band_gap_eV": 1.78, "stable_charges": [0, -1], "further_charges_may_be_stable": true, "transition_levels": [{"charges": "0/-1", "above_valence_band_eV": 0.02, "below_conduction_band_eV": 1.76}], "formation_energy_with_fermi_level_at_valence_band_top_eV": {"0": 0.85, "-1": 0.87}, "formation_energy_with_fermi_level_in_mid_gap_eV": -0.02, "growth_for_these_energies": {"favours_the_defect": "most", "chemical_potentials_from_elements_at_0_K_eV": {"Mg": -1.39, "Al": -1.17}, "in_equilibrium_with": ["solid SrAs from the Materials Project", "solid SrMg₂As₂ from the Materials Project"]}, "unpaired_electrons": {"0": 1, "-1": 0}}, "ground_state": {"method": "r²SCAN+rVV10", "program": "our DFT code", "energy_above_hull_meV_per_atom": 0, "magnetic_order": "none"}, "notes_on_the_results": {"notes": ["Aligned by the mean electrostatic potential, HSE06's valence-band top lies 0.19 eV below r²SCAN+rVV10's, and its conduction-band bottom 0.12 eV above r²SCAN+rVV10's, whose gap is 1.46 eV with the supercell's settings. Unless it is said below, a deep level stays put while those edges move, so its depth changes by that edge's shift.", "At the level (0/−1) the hole is localised on a pair of As that were 3.81 Å apart, though it is at the point of spreading. Its energy is taken from the orbital that it empties, in the distorted cell with that orbital filled, since r²SCAN would spread it out, and moves with the valence-band top from r²SCAN to HSE06. In our tests holes that spread this far over their neighbours came out 0.2 to 0.3 eV too deep in a cell of the usual size. So this acceptor may really be shallow. It isn't known whether the defect can turn positive, since no starting structure put a second hole into the first one's distortion.", "At a charge of −1, it has 4 As at 2.58 to 2.64 Å and 1 Al at 3.05 Å, where Al had 4 As at 2.46 to 2.53 Å and 1 Al at 3.11 Å. At a charge of 0 the defect has the localised hole. It is shared by two As, which close from 3.81 to 3.52 Å and hold 28% and 25% of its orbital.", "These further numbers aren't settled. The distortion that traps the hole costs 0.36 eV, so that its light would peak at 1.40 eV.", "With the Fermi level less than 0.91 eV below the conduction-band bottom its energy is below zero, so it would form until it had pushed the Fermi level back."]}, "run_times": {"this_property": ["Our DFT code, r²SCAN single point (18 atoms, 24 k-points): 7 s on 4 vCPUs (AMD EPYC).", "Our DFT code, r²SCAN single point (18 atoms, 90 k-points): 14 s on 16 vCPUs (AMD EPYC).", "Our DFT code, r²SCAN single point with band energies (18 atoms, 24 k-points, bands at 64 k-points): 16 s on 16 vCPUs (AMD EPYC).", "Our DFT code, r²SCAN single point with band energies, 2 runs (18 atoms): 12 s (24 k-points, bands at 5 k-points) and 27 s (50 k-points, bands at 4 k-points) on 4 vCPUs (AMD EPYC).", "Our DFT code, HSE06 single point with band energies (18 atoms, 36 k-points, bands at 1 k-point): 2.2 min on 32 vCPUs (AMD EPYC).", "Our DFT code, r²SCAN DFPT Γ-point phonons, permittivity and Born charges with their ground state (18 atoms, 30 k-points, further k-points of its own for the field's response): 7.4 min on 16 vCPUs (Intel Xeon).", "pydefect, finite-size charge corrections, 11 runs: 2 to 3 s each on 4 vCPUs (AMD EPYC), summing to 27 s.", "Its runs, timed or not, include those on the perfect crystal, and any on an element, but not those behind its hull of competing phases."]}}